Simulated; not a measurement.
{"formula": "Y2(CN2)3", "space_group": "C2/m", "property": "point defect", "of": {"defect": "interstitial Cu"}, "method": {"name": "r²SCAN supercell at one k-point, searched from several starting structures in PBEsol, relaxed in VASP, given its energies by single points in our DFT code, corrected for its size, and set against HSE06's band edges", "program": "VASP 6.6.1 for the supercells' structures, with our DFT code for their energies, our DFT code for the band edges and the permittivity, and pydefect 0.10.1 for the correction", "known_error": "This sort of defect wasn't checked systematically, but donors' levels deeper than 0.1 eV were 0.4 eV from measured ones on average, and anion vacancies' 0.6 eV; formation energies were 0.5 eV off for Schottky and Frenkel pairs, nearly all in halides, and a like calculation of neutral oxygen vacancies was 0.8 eV off. All those tests but the oxygen vacancies' had VASP's energies for the supercells, and not our DFT code's. The cells weren't relaxed again in our DFT code, which would usually change the energies only slightly. A capture's relaxation and emission peak are more sensitive to that."}, "notes": ["Charges from +3 to −1 were calculated, in a supercell of 66 atoms whose images lie 10.1 Å apart. There, at one mean-value k-point, away from Γ, VASP relaxed 14 defect structures with PBEsol, and then, with r²SCAN, the best at each charge that the defect held. A relaxation stops, often at its first step in the second functional, once it is predicted to gain under 4 meV more in the first or 8 meV in the second, and that gain is counted. One that runs out of steps may have up to 50 meV left. The size correction (after Kumagai and Oba) uses a static permittivity of 7.9 to 15.9 by axis.", "Where Cu has a partly filled d or f shell, its levels are less sure, since r²SCAN misplaces such a shell.", "The remaining notes are on the crystal's structure and ground state.", "The gap in r²SCAN is typically 20 to 30% too narrow, by our tests."], "structure": {"cell": {"a": 14.299, "b": 3.779, "c": 5.22, "beta": 95.95}, "sites": [["Y", "4i", 0.1342, 0, 0.5704], ["C", "2a", 0, 0, 0], ["C", "4i", 0.3284, 0, 0.9057], ["N", "4i", 0.0118, 0, 0.2354], ["N", "4i", 0.31, 0, 0.6682], ["N", "4i", 0.3434, 0, 0.1377]], "relaxed_in": "r²SCAN", "starting_structure": "a calculated one from the Materials Cloud three-dimensional crystals database, as copied in the data set Massive Atomic Diversity"}, "values": {"host_band_gap_eV": 3.57, "stable_charges": [2, 1, 0, -1], "transition_levels": [{"charges": "+2/+1", "above_valence_band_eV": 0.46, "below_conduction_band_eV": 3.11}, {"charges": "+1/0", "above_valence_band_eV": 2.65, "below_conduction_band_eV": 0.92}, {"charges": "0/-1", "above_valence_band_eV": 3.03, "below_conduction_band_eV": 0.54}], "formation_energy_with_fermi_level_at_valence_band_top_eV": {"+3": -0.13, "+2": -0.71, "+1": -0.25, "0": 2.4, "-1": 5.43}, "formation_energy_with_fermi_level_in_mid_gap_eV": 1.54, "growth_for_these_energies": {"favours_the_defect": "most", "chemical_potentials_from_elements_at_0_K_eV": {"Cu": 0.0}, "in_equilibrium_with": ["elemental Cu"]}, "unpaired_electrons": {"+2": 1, "+1": 0, "0": 1, "-1": 0}, "capture_of_a_carrier": {"charge_before": 0, "captures": "hole", "zero_phonon_line_eV": 2.65, "relaxation_energy_eV": null, "mean_phonon_energy_meV": null, "huang_rhys_factor": null, "classical_barrier_to_nonradiative_capture_eV": null, "emission_peak_if_radiative_eV": null, "emission_width_at_300_K_eV": null}}, "ground_state": {"method": "r²SCAN", "program": "our DFT code", "energy_above_hull_meV_per_atom": 0, "magnetic_order": "none"}, "notes_on_the_results": {"notes": ["Aligned by the mean electrostatic potential, HSE06's valence-band top lies 0.47 eV below r²SCAN's, and its conduction-band bottom 0.31 eV above r²SCAN's, whose gap is 2.79 eV with the supercell's settings. Unless it is said below, a deep level stays put while those edges move, so its depth changes by that edge's shift.", "The formation energies and levels are from single points in our DFT code with r²SCAN, at the same k-point, on the structures that VASP relaxed: the perfect cell's and the defect's at charges of +3, +2, +1, 0 and −1. The elements' energies are our DFT code's too, as the chemical potentials are. The structures, the spins, the orbitals that decide which states count and the relaxation that follows a capture are VASP's. So are r²SCAN's own gap and band edges above, and the energy by which the perfect crystal traps a carrier, which therefore compares only roughly with the energies here.", "At a charge of +1, it has 3 N at 1.91 to 2.23 Å. At a charge of 0, with one unpaired electron and 63% of the atoms' spin on one Cu, four Y and two C, it has 3 N at 1.95 to 2.27 Å. At a charge of +2, with one unpaired electron and 44% of the atoms' spin on one Cu, it has 4 N at 1.96 to 2.20 Å and 1 C at 2.38 Å. At a charge of −1, it has 3 N at 2.06 to 2.31 Å.", "At a charge of +3 it or the atoms near it can rearrange, but the best such structure that was found misses being stable by 0.58 eV where it comes nearest: it has 4 N at 1.98 Å.", "At a charge of 0 the defect can capture a hole from the valence-band top, which frees 2.65 eV. The energy that the atoms then give to phonons is too sensitive to the small forces that were left on the initial structure, so it isn't given, and nor is what follows from it. Any error in HSE06's gap passes into these energies. The hole is taken from its band's edge, though by this method it first traps itself in this crystal, by 0.38 eV, which would lower the zero-phonon line by as much.", "With the Fermi level less than 0.35 eV above the valence-band top its energy is below zero, so it would form until it had pushed the Fermi level back.", "The size correction reaches 2.2 eV, so the energy at a charge of +3 is less sure. The level (+2/+1) lies inside r²SCAN's own valence band, and would leave the gap if it moved with that edge to HSE06's. By this method, the last hole at a charge of +2 is bound hardly more deeply, if at all, than one that traps itself in the perfect crystal, which gains 0.38 eV with its self-interaction avoided. So it may belong or pass to the host, and that charge may not be stable. Each charge's spin was chosen in PBEsol, at a k-point that splits degenerate levels, so a higher one may be the true one. Only its likeliest places were calculated, so a lower one may have been missed. Only the nearest neighbours are listed, so longer bonds may be left out. HSE06 often makes so wide a gap too narrow, by a few tenths of an eV or, in the widest, by over 2 eV, so levels may lie further from one edge or both than is given, and one just inside the true gap may be missed. The edges' error also passes into the formation energies of charged states, and of those with a shallow or localised carrier."]}, "run_times": {"this_property": ["Our DFT code, r²SCAN single point, 7 runs: from 6 s (11 atoms, 72 k-points) to 58 s (67 atoms, 1 k-point, spin-polarised, charged cell) on 4 vCPUs (Intel Xeon), summing to 3.2 min.", "Our DFT code, HSE06 single point with band energies (11 atoms, 72 k-points, bands at 3 k-points): 37 s on 16 vCPUs (AMD EPYC).", "Our DFT code, r²SCAN single point with band energies (11 atoms, 162 k-points, bands at 4 k-points): 8 s on 4 vCPUs (AMD EPYC).", "Our DFT code, r²SCAN DFPT Γ-point phonons, permittivity and Born charges with their ground state (11 atoms, 135 k-points, further k-points of its own for the field's response): 19 s on 16 vCPUs (AMD EPYC).", "pydefect, finite-size charge corrections, 17 runs: 2 to 3 s each on 4 vCPUs, summing to 37 s.", "Its runs, timed or not, include those on the perfect crystal, and any on an element, but not those behind its hull of competing phases."]}}